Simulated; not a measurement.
{"formula": "C6H2K2N2O4", "space_group": "Pnma", "property": "orbital make-up of the electronic states", "method": {"name": "r²SCAN+rVV10, with Löwdin's projections of the states", "program": "our DFT code", "known_error": "In our tests on 61 crystals, our DFT code and VASP agreed within 0.05 eV on a centre and 1 point on a share nine times in ten, but another choice of orbitals often changes a share by 10 to 60% of itself, and typically moves a centre by 0.1 eV, or by 0.3 for an early metal's d and 0.7 for a metal's p."}, "notes": ["Our DFT code projects the states on free atoms' orbitals, made orthogonal by Löwdin's method, and our own script averages over energy, so counts and shares are approximate.", "A shell's centre is the mean energy of the middle 80% of its filled states, over all its element's atoms, and its marks are the means around their 10% and 90% points. Its count includes its share of the bonds, so a formally empty shell has one too.", "Energies are from the valence-band top, and states are counted down to −12 eV, or −17 for K 3p. A shell may have gaps between its marks, so its centre is a mean and needn't be a level. Weight in a distant band can pull a mark far out, and the centre too.", "The shares of the highest filled and the lowest empty state are means over any states that are degenerate with them. Those within 0.3 eV can differ, since a flatter band nearby can outweigh that state.", "The rest of the states lies in shells that aren't named, such as most elements' outer s, or in no orbital, as between the atoms. Most metals' empty p shells aren't projected on, so their neighbours' counts and shares take in part of that weight.", "The remaining notes are on the crystal's structure and ground state.", "The gap in r²SCAN+rVV10 is typically 20 to 30% too narrow, by our tests."], "caution": "Some of these results are doubtful; see the notes after them.", "structure": {"cell": {"a": 6.587, "b": 18.138, "c": 6.279}, "sites": [["K", "8d", 0.0065, 0.0599, 0.2485], ["C", "4c", 0.2188, 0.25, 0.7754], ["C", "4c", 0.3076, 0.25, 0.1869], ["C", "8d", 0.2439, 0.1104, 0.77], ["C", "8d", 0.2531, 0.6845, 0.3855], ["O", "8d", 0.2441, 0.0534, 0.8847], ["O", "8d", 0.2458, 0.1133, 0.5711], ["N", "8d", 0.2103, 0.6844, 0.5939], ["H", "4c", 0.1819, 0.25, 0.6081], ["H", "4c", 0.3439, 0.25, 0.3556]], "relaxed_in": "r²SCAN+rVV10", "starting_structure": "a measured one from the Crystallography Open Database"}, "values": {"filled_shells": {"K 3p": {"electrons_per_atom": 6.0, "centre_eV": -11.09, "lower_mark_eV": -11.4, "upper_mark_eV": -10.8}, "C 2p": {"electrons_per_atom": 2.4, "centre_eV": -5.47, "lower_mark_eV": -10.5, "upper_mark_eV": -1.4}, "O 2p": {"electrons_per_atom": 4.8, "centre_eV": -2.33, "lower_mark_eV": -6.0, "upper_mark_eV": -0.2}, "N 2p": {"electrons_per_atom": 3.7, "centre_eV": -3.82, "lower_mark_eV": -9.9, "upper_mark_eV": -0.9}, "H 1s": {"electrons_per_atom": 0.7, "centre_eV": -6.1, "lower_mark_eV": -10.6, "upper_mark_eV": -2.2}}, "shares_within_0.3_eV_of_the_valence_band_top_percent": {"O 2p": 81, "N 2p": 8, "C 2p": 7, "the rest": 5}, "shares_within_0.3_eV_of_the_conduction_band_bottom_percent": {"C 2p": 47, "N 2p": 32, "O 2p": 17, "the rest": 4}, "shares_of_the_highest_filled_state_percent": {"O 2p": 58, "N 2p": 17, "C 2p": 16, "the rest": 8}, "shares_of_the_lowest_empty_state_percent": {"C 2p": 47, "N 2p": 30, "O 2p": 17, "the rest": 6}}, "ground_state": {"method": "r²SCAN+rVV10", "program": "our DFT code", "energy_above_hull_meV_per_atom": 158, "magnetic_order": "none"}, "notes_on_the_results": {"notes": ["What a shell has below the lowest energy that is counted, as in the 2s bands of N, O and F, is left out, so its count can be short. That limit may run through a band here, so the marks and centres of C 2p and H 1s may depend on it.", "The highest energy at which K 3p holds most of the states is −10.67 eV, and the next band begins 1.30 eV above that."]}, "run_times": {"this_property": ["Our DFT code, r²SCAN+rVV10 single point with density of states (64 atoms, 48 k-points, 243-point k-mesh for the density of states): 2.1 min on 16 vCPUs (AMD EPYC)."]}}